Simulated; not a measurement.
{"formula": "FeV(P2O7)2", "space_group": "P1", "property": "orbital make-up of the electronic states", "method": {"name": "r²SCAN+U (U = 2.5 eV on Fe and 1 eV on V), with Löwdin's projections of the states", "program": "our DFT code", "known_error": "In our tests on eleven compounds of Cr to Ni, VASP's U, which acts on other orbitals than our DFT code's, gave the d states 1 to 9 points more of the valence edge, in one made the lowest empty state another band's, and moved the d states' centre up by up to 0.4 eV and the anion's p down by up to 0.6 in the five where those were compared, while another choice of orbitals often changes a share by 10 to 60% of itself."}, "notes": ["Our DFT code projects the states on free atoms' orbitals, made orthogonal by Löwdin's method, and our own script averages over energy, so counts and shares are approximate.", "A shell's centre is the mean energy of the middle 80% of its filled states, over all its element's atoms, and its marks are the means around their 10% and 90% points. Its count includes its share of the bonds, so a formally empty shell has one too.", "What a shell has below the lowest energy that is counted, as in the 2s bands of N, O and F, is left out, so its count can be short.", "Energies are from the valence-band top, and states are counted down to −12 eV. A shell may have gaps between its marks, so its centre is a mean and needn't be a level. Weight in a distant band can pull a mark far out, and the centre too.", "The U lowers the filled states of the shell that it acts on and raises the empty ones, so these figures depend on its size.", "The shares of the highest filled and the lowest empty state are means over any states that are degenerate with them. Those within 0.3 eV can differ, since a flatter band nearby can outweigh that state.", "The rest of the states lies in shells that aren't named, such as most elements' outer s, or in no orbital, as between the atoms. Most metals' empty p shells aren't projected on, so their neighbours' counts and shares take in part of that weight.", "The remaining notes are on the crystal's structure and ground state.", "In our tests on oxides, the gap in r²SCAN with a U missed measured ones by 0.5 eV on average, and was about as often too wide as too narrow.", "r²SCAN+U can choose the wrong magnetic order, or give one to a crystal that really has none."], "structure": {"cell": {"a": 4.811, "b": 6.958, "c": 7.948, "alpha": 89.51, "beta": 89.06, "gamma": 74.05}, "sites": [["Fe", "1a", -0.0037, 0.0012, 0.0007], ["V", "1a", 0.4274, 0.5402, 0.4986], ["P", "1a", 0.4546, 0.1588, 0.76], ["P", "1a", 0.6017, 0.7633, 0.1792], ["P", "1a", 0.8202, 0.7726, 0.6864], ["P", "1a", 0.9845, 0.3775, 0.2637], ["O", "1a", 0.0748, 0.1876, 0.168], ["O", "1a", 0.0661, 0.7096, 0.5561], ["O", "1a", 0.1824, 0.1034, 0.8024], ["O", "1a", 0.2477, 0.4401, 0.3229], ["O", "1a", 0.3655, 0.8015, 0.0536], ["O", "1a", 0.386, 0.3458, 0.6434], ["O", "1a", 0.4827, 0.7369, 0.3594], ["O", "1a", 0.6153, 0.6388, 0.6695], ["O", "1a", 0.6453, 0.9923, 0.6321], ["O", "1a", 0.6335, 0.183, 0.9068], ["O", "1a", 0.782, 0.3752, 0.4165], ["O", "1a", 0.781, 0.9078, 0.1866], ["O", "1a", 0.8077, 0.5438, 0.1395], ["O", "1a", 0.9242, 0.7759, 0.8615]], "relaxed_in": "r²SCAN+U (U = 2.5 eV on Fe and 1 eV on V)", "starting_structure": "a calculated one from the Materials Project"}, "values": {"filled_shells": {"Fe 3d": {"electrons_per_atom": 5.6, "centre_eV": -5.58, "lower_mark_eV": -7.4, "upper_mark_eV": -1.8}, "V 3d": {"electrons_per_atom": 2.8, "centre_eV": -4.55, "lower_mark_eV": -7.8, "upper_mark_eV": -1.5}, "P 3p": {"electrons_per_atom": 1.1, "centre_eV": -5.48, "lower_mark_eV": -8.8, "upper_mark_eV": -2.1}, "O 2p": {"electrons_per_atom": 5.0, "centre_eV": -3.13, "lower_mark_eV": -7.1, "upper_mark_eV": -0.7}}, "shares_within_0.3_eV_of_the_valence_band_top_percent": {"O 2p": 93, "Fe 3d": 3, "V 3d": 1, "P 3p": 1, "the rest": 2}, "shares_within_0.3_eV_of_the_conduction_band_bottom_percent": {"V 3d": 72, "O 2p": 23, "P 3p": 2, "the rest": 3}, "shares_of_the_highest_filled_state_percent": {"O 2p": 94, "Fe 3d": 3, "V 3d": 1, "P 3p": 1, "the rest": 2}, "shares_of_the_lowest_empty_state_percent": {"V 3d": 76, "O 2p": 18, "P 3p": 3, "the rest": 3}}, "ground_state": {"method": "r²SCAN+U", "program": "our DFT code", "energy_above_hull_meV_per_atom": 27, "magnetic_order": "antiferromagnetic"}, "run_times": {"this_property": ["Our DFT code, r²SCAN+U single point with density of states (40 atoms, 48 k-points, 378-point k-mesh for the density of states, spin-polarised): 9.5 min on 16 vCPUs (AMD EPYC)."]}}